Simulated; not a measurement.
{"formula": "Ca4Al6O13", "space_group": "I-43m", "property": "point defect", "of": {"defect": "Si on Al's site"}, "method": {"name": "r²SCAN supercell at one k-point, searched from several starting structures in PBEsol, relaxed in VASP, given its energies by single points in our DFT code, corrected for its size, and set against HSE06's band edges", "program": "VASP 6.6.1 for the supercells' structures, with our DFT code for their energies, our DFT code for the band edges and the permittivity, and pydefect 0.10.1 for the correction", "known_error": "Twenty donors' levels were 0.15 eV from measured ones on average, but the seven deeper than 0.1 eV were 0.4 off and the worst 1.4; formation energies were 0.5 eV off for Schottky and Frenkel pairs, nearly all in halides, and a like calculation of neutral oxygen vacancies was 0.8 eV off. All those tests but the oxygen vacancies' had VASP's energies for the supercells, and not our DFT code's. The cells weren't relaxed again in our DFT code, which would usually change the energies only slightly."}, "notes": ["Charges from +1 to −1 were calculated, in a supercell of 92 atoms whose images lie 12.4 Å apart. There, at one mean-value k-point, away from Γ, VASP relaxed eight defect structures with PBEsol, and then, with r²SCAN, the best at each charge that the defect held. A relaxation stops, often at its first step in the second functional, once it is predicted to gain under 4 meV more in the first or 8 meV in the second, and that gain is counted. One that runs out of steps may have up to 50 meV left. The size correction (after Kumagai and Oba) uses a static permittivity of 6.4.", "The remaining notes are on the crystal's structure and ground state.", "The gap in r²SCAN is typically 20 to 30% too narrow, by our tests."], "caution": "Some of these results are doubtful; see the notes after them.", "values": {"host_band_gap_eV": 5.56, "stable_charges": [1, 0], "transition_levels": [{"charges": "+1/0", "above_valence_band_eV": 5.4, "below_conduction_band_eV": 0.16, "kind": "shallow donor"}], "formation_energy_with_fermi_level_at_valence_band_top_eV": {"+1": -3.93, "0": 1.47}, "formation_energy_with_fermi_level_in_mid_gap_eV": -1.15, "growth_for_these_energies": {"favours_the_defect": "most", "chemical_potentials_from_elements_at_0_K_eV": {"Si": 0.0, "Al": -0.67}, "in_equilibrium_with": ["the phases into which the crystal would decompose, in its place", "elemental Si", "solid CaAl₂O₄ from the Materials Project", "solid Ca₂SiO₄ from the Materials Project"]}}, "structure": {"cell": {"a": 8.795}, "sites": [["Ca", "8c", 0.1538, 0.1538, 0.1538], ["Al", "12d", 0.25, 0.5, 0], ["O", "2a", 0, 0, 0], ["O", "24g", 0.1397, 0.1397, 0.4101]], "relaxed_in": "r²SCAN", "starting_structure": "a calculated one from the Materials Project"}, "ground_state": {"method": "r²SCAN", "program": "our DFT code", "energy_above_hull_meV_per_atom": 38, "magnetic_order": "none"}, "notes_on_the_results": {"notes": ["Aligned by the mean electrostatic potential, HSE06's valence-band top lies 0.78 eV below r²SCAN's, and its conduction-band bottom 0.28 eV above r²SCAN's, whose gap is 4.50 eV with the supercell's settings. Unless it is said below, a deep level stays put while those edges move, so its depth changes by that edge's shift.", "The formation energies and levels are from single points in our DFT code with r²SCAN, at the same k-point, on the structures that VASP relaxed: the perfect cell's and the defect's at charges of +1 and −1. The elements' energies are our DFT code's too, as the chemical potentials are. The structures, the spins, the orbitals that decide which states count and the band masses are VASP's. So are r²SCAN's own gap and band edges above.", "The level (+1/0) is shallow: no deeper state of its electron was found by a search that began in PBEsol, and a hydrogen-like model with a calculated band mass of 0.48 free-electron masses binds it by roughly 0.16 eV.", "At a charge of +1, it has 4 O at 1.63 Å, where Al had 4 O at 1.75 Å.", "These energies put the crystal 38 meV per atom above its competing phases of other formulas, so it is taken as level with them, which narrows the chemical potentials' range or fixes them.", "At a charge of −1 the extra electrons spread widely from each of the search's usual starting structures that settled in PBEsol, whose conduction band lies too low. So three distorted starting structures were relaxed again at a k-point where that band lies 0.53 eV higher. The lowest structure that kept those electrons localised was relaxed in r²SCAN at the usual k-point, and kept them there too.", "With the Fermi level at the valence-band top, the formation energy is 8.31 eV at a charge of −1. By these runs that charge is never stable, and in a larger cell the defect may not keep it.", "O₂ is taken as no richer than at 1000 K and 1 bar, and all else is at 0 K. With the Fermi level less than 3.93 eV above the valence-band top its energy is below zero, so it would form until it had pushed the Fermi level back.", "Only the nearest neighbours are listed, so longer bonds may be left out. HSE06 often makes so wide a gap too narrow, by a few tenths of an eV or, in the widest, by over 2 eV, so levels may lie further from one edge or both than is given, and one just inside the true gap may be missed. The edges' error also passes into the formation energies of charged states, and of those with a shallow or localised carrier.", "The remaining notes are on the crystal's structure and ground state.", "Learned potentials relaxed some other structures of this formula and put them higher, and DFT didn't calculate them, so one may still be lower."]}, "run_times": {"this_property": ["Our DFT code, r²SCAN single point, 4 runs: from 8 s (23 atoms, 3×3×3 k-mesh) to 33 s (92 atoms, 1 k-point, charged cell) on 4 vCPUs, summing to 1.7 min.", "Our DFT code, HSE06 single point with band energies (23 atoms, 3×3×3 k-mesh, bands at 1 k-point): 30 s on 16 vCPUs (AMD EPYC).", "Our DFT code, r²SCAN single point with band energies (23 atoms, 4×4×4 k-mesh, bands at 4 k-points): 10 s on 4 vCPUs (AMD EPYC).", "Our DFT code, r²SCAN DFPT Γ-point phonons, permittivity and Born charges with their ground state (23 atoms, 3×3×3 k-mesh, further k-points of its own for the field's response): 35 s on 16 vCPUs (AMD EPYC).", "pydefect, finite-size charge corrections, 8 runs: 2 to 3 s each on 4 vCPUs, summing to 18 s.", "Its runs, timed or not, include those on the perfect crystal, and any on an element, but not those behind its hull of competing phases."]}}